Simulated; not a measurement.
{"series": "Crystals of M2(C8H5F3NO)2(OtBu)4 (C8H5F3NO is [O-]C(=Cc1ccccn1)C(F)(F)F; OtBu is CC(C)(C)[O-])", "what_changes": "the metal M, or the crystal's form", "about": "These values are gathered from the members' own records, and the series may have further members that aren't given here. A pair of members is compared in the methods that have both. The methods disagree on it if two put it in opposite orders, each by more than any stated margin, and it's otherwise too close to tell if one is within that margin. Signs are counted likewise. A percentage is null where the mean size is within the margin. Agreement between methods doesn't show that they're right.", "quantities": [{"quantity": "the static energy of sublimation, in kJ/mol", "methods_and_checks": ["Plane-wave PAW DFT in VASP 6.6.1, at 520 eV, without spin–orbit coupling. rev-vdW-DF2 relaxed the crystal, with its cell and in its starting symmetry unless a mode at Γ proved clearly unstable, and the free molecule. r²SCAN-D4, r²SCAN+rVV10 and, in all but the dearest crystals, PBE0-D4 are single points on those structures. The compound is taken to stay this crystal and to evaporate whole: melting, other crystal forms, the loss of a ligand and decomposition weren't calculated, so a value doesn't show that it can be sublimed. In a check against measurements, rev-vdW-DF2 met our marks for enthalpies and temperatures, but missed our mark for changes between like compounds. They're mostly halides, carbonyls, cyclopentadienyls and β-diketonates, with no amide or alkoxide. Some vibrations, single points and gases' shapes were redone after its first scores. On 69 measured crystals the enthalpy's mean error was 13% in rev-vdW-DF2, 13% in r²SCAN-D4, 19% in r²SCAN+rVV10 and 11% in PBE0-D4, with biases of +8%, +3%, +17% and +3%. Part of that is the measurements', as two of one compound differ by 13% on average, in the 39 that have several. In rev-vdW-DF2 the change between 92 like pairs was off by 14 kJ/mol (81% of its mean size), with the right sign in 40 of the 53 changes of 10 kJ/mol or more. On 29, the kelvins at which a measured pressure is reached were off by 8%, 12%, 8% and 12%, in that order of methods, and the pressures by a mean 1.0, 1.6, 1.0 and 1.7 powers of ten. For the 16 metal-organics, hypothetical packings included, log10 of the calculated pressure over the measured one averaged +1.2, +1.9, +0.1 and +2.4, and 9 M(acac)3's entropies of sublimation were 12 to 20% too high, which r²SCAN+rVV10's high enthalpies offset. Hypothetical packings were off by 24% in 25 enthalpies and 15% in 6 temperatures, in rev-vdW-DF2. The worst temperature, ZrBr4's, was off by -44%."], "members": [{"member": "Al2(C8H5F3NO)2(OtBu)4 in P2_1/c, COD 4341945", "rev-vdW-DF2": 166.2, "r²SCAN-D4": 149.2, "r²SCAN+rVV10": 178.1, "PBE0-D4": 139.4}, {"member": "Ga2(C8H5F3NO)2(OtBu)4 in P2_1/c, hypothetical, packed as its analogue in COD 4341945", "rev-vdW-DF2": 166.6, "r²SCAN-D4": 150.7, "r²SCAN+rVV10": 177.9, "PBE0-D4": 142.4}, {"member": "In2(C8H5F3NO)2(OtBu)4 in P2_1/c, hypothetical, packed as its analogue in COD 4341945", "rev-vdW-DF2": 168.6, "r²SCAN-D4": 151.4, "r²SCAN+rVV10": 179.4, "PBE0-D4": 143.0}], "agreement": {"margin": 2.0, "all methods": {"on_each_member's_sign": {"agree": 3, "disagree": 0}, "on_each_pair's_order": {"agree": 0, "disagree": 0, "too_close_to_tell": 3}}, "r²SCAN-D4 against rev-vdW-DF2": {"on_each_member's_sign": {"agree": 3, "disagree": 0}, "on_each_pair's_order": {"agree": 1, "disagree": 0, "too_close_to_tell": 2}, "mean_difference": -16.7, "mean_absolute_difference_as_percent_of_the_mean_size": 10.0, "mean_absolute_difference_in_changes_between_members_as_percent_of_their_mean_size": null}, "r²SCAN+rVV10 against rev-vdW-DF2": {"on_each_member's_sign": {"agree": 3, "disagree": 0}, "on_each_pair's_order": {"agree": 0, "disagree": 0, "too_close_to_tell": 3}, "mean_difference": 11.3, "mean_absolute_difference_as_percent_of_the_mean_size": 6.8, "mean_absolute_difference_in_changes_between_members_as_percent_of_their_mean_size": null}, "PBE0-D4 against rev-vdW-DF2": {"on_each_member's_sign": {"agree": 3, "disagree": 0}, "on_each_pair's_order": {"agree": 1, "disagree": 0, "too_close_to_tell": 2}, "mean_difference": -25.5, "mean_absolute_difference_as_percent_of_the_mean_size": 15.3, "mean_absolute_difference_in_changes_between_members_as_percent_of_their_mean_size": null}}}]}